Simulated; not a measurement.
{"formula": "RbPb2NpCl8", "space_group": "P2/m", "property": "magnetic ordering temperature, exchange couplings and magnons", "method": {"name": "r²SCAN+U (U = 1 eV on Np) fit to collinear orders' energies, with a classical Monte Carlo", "program": "The DFT code and UppASD 6.0.2", "known_error": "Our tests had too few crystals with such spins to give its error."}, "notes": ["These values belong to the calculated collinear order, which may well not be the real one, and another order would have others.", "The couplings are from the energies of collinear orders, with the relaxed crystal held. 12 runs were made, in cells of up to 24 atoms. The k-meshes have 12 to 16 points.", "The Curie–Weiss temperature is much rougher than an ordering temperature, and can have the wrong sign where couplings compete.", "With the same couplings, quantum spins S would have mean-field and Curie–Weiss temperatures (S + 1)/S times as large as these classical ones.", "With a U the couplings and magnons may still be too strong. Classical spins order too low, which can hide that in the temperature.", "The remaining notes are on the crystal's structure and ground state.", "The ground state's moments on neptunium are the spins alone, without the orbital moments that spin–orbit coupling brings. The real moments on neptunium, and their order, may be quite different, or they may vanish.", "With spin–orbit coupling a gap in r²SCAN+U is usually too narrow, so it needn't be nearer the real one than the gap without.", "r²SCAN+U can choose the wrong magnetic order, or give one to a crystal that really has none."], "caution": "Some of these results are doubtful; see the notes after them.", "structure": {"cell": {"a": 6.725, "b": 9.026, "c": 6.701, "beta": 90.71}, "sites": [["Rb", "1a", 0, 0, 0], ["Pb", "2l", 0.5, 0.2467, 0.5], ["Np", "1b", 0, 0.5, 0], ["Cl", "2m", 0.2686, 0, 0.6128], ["Cl", "2n", 0.2449, 0.5, 0.6664], ["Cl", "4o", 0.2495, 0.2837, 0.1478]], "relaxed_in": "r²SCAN+U (U = 1 eV on Np)", "starting_structure": "a calculated one from the Alexandria database"}, "values": {"curie_temperature_K": null}, "ground_state": {"method": "r²SCAN+U", "program": "dft", "energy_above_hull_meV_per_atom": 69, "magnetic_order": "ferromagnetic", "kind_of_order_is_decided_in_this_method": false}, "notes_on_the_results": {"notes": ["The fit is too poor for any of the figures below to be given as a value. Such a misfit comes from couplings of more than two spins, from orbitals that are filled differently in different orders, or from longer couplings than could be fitted.", "They are fitted to E = −Σ J e·e over pairs of unit vectors, so a positive J favours parallel spins. There are 3 couplings, out to 9.0 Å, which take in those of longer bonds. Of the couplings, 2 are too small to tell from none, and taken as none. The fit misses the energies by 0.04 meV per spin, where those energies span 0.12 meV per spin. The spins are Np 4.0 μB, by the orders' net moments. Spin–orbit coupling is left out, and the functional describes the f moments of Np badly, so what follows may be far from the truth.", "The chief couplings in meV, each with the first atom's number of such neighbours: Np–Np +0.03 (2 at 6.73 Å).", "All of one atom's couplings add up to: Np +0.06 meV.", "In the model this order is stable against every small turn, so no spiral, canting or other order lies lower.", "In a classical Monte Carlo (UppASD) it orders at 0.01 K, against 0.25 K in mean field. Its couplings of over a twentieth of the strongest join the spins only into chains. The Monte Carlo's figure then rests on what little holds the order together, and on the shape of the sample that was simulated, so it isn't given as a value. Whether and where the real crystal orders would also depend on quantum fluctuations and on the anisotropy, which is left out. The Curie–Weiss temperature is +0.25 K for these classical spins.", "Magnons, by UppASD's linear spin-wave theory without anisotropy: their band is 0.07 meV wide, and some spins twist almost freely, at least in one direction, so no stiffness is given for the long waves.", "The remaining notes are on the crystal's structure and ground state.", "The magnetic order is undecided, since the lowest states are too close to rank with confidence.", "The gap depends on the order: in r²SCAN+U and on the same k-points, another state, with opposed spins and no net moment, has a gap that is 0.06 eV wider."]}, "run_times": {"this_property": ["r²SCAN+U single point, 12 runs (24 atoms, spin-polarised): from 30 s (12 k-points) to 1.9 min (16 k-points) on 16 vCPUs (Intel Xeon), summing to 9.6 min.", "UppASD, classical Heisenberg Monte Carlo temperature scan with the model's ground state and spin waves (1 spin and 1 coupling per cell, supercells of some thousands of spins): 22 s on 16 vCPUs (AMD EPYC).", "Together these used 2.6 vCPU-hours."]}}